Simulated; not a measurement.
{"material": "amorphous Sc₀.₈Y₀.₂O₁.₅ on Si", "family": "amorphous insulators on silicon, germanium and other cubic channels", "design": {"channel": "Si", "host": "Sc", "guest": "Y", "share": 0.2, "nitrogen": 0}, "what": "one cell of amorphous Sc₀.₈Y₀.₂O₁.₅", "formula": "Sc32Y8O60", "method": "Quenched from the melt with the learned potential PET-MAD, which also gave the vibrations, and relaxed with its cell in r²SCAN (our DFT code). The gap with vibrations is from one snapshot, so its difference from the gap at rest is noisy. A gap is at Γ. It passes over one filled level for every 20 anions, and up to as many empty ones that are spread over fewer than ten atoms. Our DFT code is version 0.2.0, and VASP is version 6.6.1, in our patched build r10. PET-MAD gives forces in two ways, as the gradient of its energy and by a quicker direct prediction, which needn't agree with it. This cell was quenched with the gradient, and the glasses in the method's own check against measurements with the direct forces. The optical permittivity is from r²SCAN in VASP.", "check_against_measurements": {"summary": "This method failed its check, against internal photoemission from one group on 12 channels and photoemission from seven groups on silicon. Between channels, a change in the insulator's conduction edge over the channel's valence edge was 0.68 eV off (root mean square), where 0.5 was allowed and predicting no change gives 0.70. A change of insulator was 0.69 eV off for electrons, against 0.64, and 0.87 for holes, against 0.92. Without silica, both were about twice as far off as predicting no change. Against internal photoemission, the conduction edges of insulators other than silica lay 0.5 eV too low on silicon, on average, and 0.5 eV too high on germanium. Barriers for holes were 0.7 eV too high on average, and Al₂O₃'s and HfO₂'s on silicon 0.9 to 2.3 eV too high. Nine of the alloy channels weren't compared, SiGe among them. The channel's gap, which the barrier for electrons subtracts, is unchecked, as are the density, the permittivity and the bonds.", "properties": {}}, "caveats": ["By our own rule, a cell is partly crystallised if its cations' strongest Bragg peak is over half a perfect crystal's. Glassy ones have 0.15 to 0.4 of it, and some lie between.", "The hybrid's gaps of these glasses can miss those of real films by about 2 eV either way. Silica's is 9.9 eV against a measured 8.9 (Afanas'ev and Stesmans, 2000)."], "quench_ps": 14.1, "partly_crystallised": false, "density_g_cm3": 4.037, "optical_permittivity_zz": 4.124, "gap_ev": {"r2scan": 4.394, "hse06": 5.604, "dielectric_dependent_pbe0": 6.293, "dielectric_dependent_pbe0_with_vibrations": 5.754}, "cations": {"Sc": {"anions_around": 5.875, "median_bond_angstrom": 2.102}, "Y": {"anions_around": 6.625, "median_bond_angstrom": 2.321}}, "largest_force_left_ev_angstrom": 0.056, "structure_from_learned_potential": {"lattice_angstrom": [[10.857, 0.0, 0.0], [0.0, 10.857, 0.0], [0.0, 0.0, 10.857]], "sites_fractional": [["O", 0.0875, 0.1114, 0.6524], ["Sc", 0.2049, 0.8977, 0.0478], ["Sc", 0.4123, 0.6881, 0.0013], ["O", 0.1301, 0.389, 0.5187], ["Sc", 0.8554, 0.3495, 0.8055], ["O", 0.3561, 0.019, 0.0806], ["Y", 0.129, 0.3043, 0.7031], ["Sc", 0.9157, 0.8202, 0.4854], ["O", 0.9041, 0.6994, 0.9095], ["Y", 0.0697, 0.5865, 0.8851], ["Sc", 0.916, 0.1138, 0.5367], ["O", 0.05, 0.1423, 0.414], ["O", 0.6694, 0.3412, 0.1209], ["O", 0.3907, 0.4356, 0.6148], ["O", 0.2303, 0.7514, 0.9319], ["Sc", 0.3003, 0.7378, 0.7397], ["O", 0.5014, 0.1249, 0.8303], ["O", 0.1698, 0.6172, 0.7042], ["Sc", 0.1232, 0.7585, 0.2981], ["O", 0.2865, 0.2753, 0.8145], ["O", 0.1666, 0.0119, 0.9026], ["Sc", 0.5669, 0.8319, 0.7034], ["O", 0.0806, 0.8858, 0.4267], ["O", 0.6695, 0.5758, 0.3], ["O", 0.5141, 0.3801, 0.8387], ["O", 0.3475, 0.1502, 0.591], ["O", 0.5836, 0.9791, 0.5839], ["O", 0.1636, 0.6099, 0.4115], ["O", 0.2823, 0.8148, 0.2118], ["Sc", 0.9269, 0.78, 0.085], ["Sc", 0.7563, 0.576, 0.947], ["Sc", 0.7795, 0.6071, 0.6309], ["O", 0.9302, 0.7172, 0.3348], ["O", 0.5021, 0.2745, 0.3134], ["O", 0.1093, 0.189, 0.1893], ["O", 0.8627, 0.138, 0.1475], ["Sc", 0.4867, 0.1475, 0.4488], ["O", 0.6317, 0.5151, 0.5564], ["Sc", 0.5621, 0.647, 0.4422], ["Y", 0.5158, 0.4564, 0.2005], ["O", 0.996, 0.4272, 0.23], ["O", 0.8465, 0.9843, 0.4134], ["O", 0.2611, 0.8972, 0.65], ["Sc", 0.178, 0.5128, 0.1648], ["Sc", 0.4382, 0.2787, 0.6978], ["O", 0.68, 0.9425, 0.8556], ["Y", 0.3145, 0.0426, 0.7761], ["Sc", 0.8586, 0.5546, 0.2918], ["Sc", 0.837, 0.8339, 0.7952], ["O", 0.7535, 0.2033, 0.8876], ["Sc", 0.2976, 0.4804, 0.4537], ["Sc", 0.3447, 0.4158, 0.9341], ["O", 0.396, 0.5902, 0.8461], ["Sc", 0.9845, 0.0496, 0.2598], ["O", 0.8731, 0.5018, 0.491], ["O", 0.3501, 0.5441, 0.0961], ["Sc", 0.5896, 0.2606, 0.9715], ["Y", 0.3191, 0.1956, 0.193], ["O", 0.7295, 0.4823, 0.7736], ["O", 0.4218, 0.3087, 0.0614], ["O", 0.7724, 0.8769, 0.1297], ["O", 0.9356, 0.7157, 0.6402], ["Sc", 0.6562, 0.7308, 0.1704], ["Sc", 0.0136, 0.0561, 0.818], ["O", 0.6911, 0.7108, 0.7731], ["O", 0.8353, 0.2461, 0.639], ["Sc", 0.5246, 0.5316, 0.7181], ["O", 0.5131, 0.8313, 0.0848], ["Sc", 0.08, 0.3163, 0.3511], ["Sc", 0.7351, 0.353, 0.5172], ["Y", 0.2079, 0.0204, 0.5009], ["Sc", 0.5158, 0.9765, 0.9665], ["Sc", 0.05, 0.562, 0.5711], ["Sc", 0.4298, 0.9165, 0.2376], ["O", 0.7209, 0.7617, 0.5207], ["O", 0.052, 0.9083, 0.1629], ["O", 0.8897, 0.4472, 0.9616], ["O", 0.8156, 0.6355, 0.1234], ["Sc", 0.7804, 0.0275, 0.0183], ["O", 0.3428, 0.0565, 0.3478], ["O", 0.4661, 0.6995, 0.6263], ["Sc", 0.6826, 0.1979, 0.2387], ["O", 0.2473, 0.3749, 0.294], ["O", 0.9206, 0.9379, 0.93], ["O", 0.0051, 0.2323, 0.8647], ["O", 0.0812, 0.6627, 0.1276], ["Sc", 0.6672, 0.9215, 0.4281], ["O", 0.6133, 0.0975, 0.0723], ["O", 0.5909, 0.0507, 0.3268], ["O", 0.1542, 0.431, 0.9986], ["O", 0.7925, 0.2496, 0.3835], ["Y", 0.6844, 0.1067, 0.7206], ["O", 0.4296, 0.5559, 0.3602], ["O", 0.5901, 0.2412, 0.5856], ["Y", 0.9827, 0.2974, 0.0618], ["O", 0.5884, 0.6048, 0.0409], ["O", 0.8705, 0.9865, 0.6784], ["O", 0.9965, 0.4575, 0.7302], ["O", 0.558, 0.8036, 0.3281], ["O", 0.433, 0.868, 0.8321]]}, "structure_after_r2scan": {"lattice_angstrom": [[11.164, -0.119, 0.134], [-0.119, 10.842, 0.086], [0.134, 0.086, 10.57]], "sites_fractional": [["O", 0.0949, 0.1058, 0.6568], ["Sc", 0.1992, 0.8871, 0.0473], ["Sc", 0.4124, 0.6921, 0.9998], ["O", 0.132, 0.3869, 0.5203], ["Sc", 0.8605, 0.3431, 0.8042], ["O", 0.3544, 0.0112, 0.0759], ["Y", 0.1344, 0.3018, 0.71], ["Sc", 0.9123, 0.8148, 0.4874], ["O", 0.8923, 0.6925, 0.9148], ["Y", 0.0587, 0.587, 0.8867], ["Sc", 0.9343, 0.1008, 0.5531], ["O", 0.0549, 0.1397, 0.4146], ["O", 0.6663, 0.3711, 0.0865], ["O", 0.3876, 0.44, 0.6141], ["O", 0.2307, 0.7485, 0.9263], ["Sc", 0.2973, 0.7351, 0.7379], ["O", 0.5036, 0.1268, 0.827], ["O", 0.1656, 0.6198, 0.6961], ["Sc", 0.1113, 0.7554, 0.2998], ["O", 0.2898, 0.2687, 0.8174], ["O", 0.1627, 0.006, 0.9061], ["Sc", 0.563, 0.8345, 0.7021], ["O", 0.082, 0.8805, 0.4348], ["O", 0.6602, 0.5827, 0.3032], ["O", 0.5101, 0.3856, 0.8315], ["O", 0.3521, 0.148, 0.5891], ["O", 0.5902, 0.9792, 0.5782], ["O", 0.1621, 0.6009, 0.3945], ["O", 0.2757, 0.8, 0.2068], ["Sc", 0.9195, 0.775, 0.0905], ["Sc", 0.7485, 0.5366, 0.977], ["Sc", 0.7765, 0.6081, 0.6382], ["O", 0.9321, 0.7045, 0.3401], ["O", 0.5021, 0.2722, 0.3006], ["O", 0.1202, 0.1829, 0.1874], ["O", 0.865, 0.1443, 0.1508], ["Sc", 0.4975, 0.145, 0.4454], ["O", 0.6309, 0.5183, 0.5614], ["Sc", 0.5599, 0.6533, 0.445], ["Y", 0.506, 0.462, 0.1991], ["O", 0.0088, 0.4242, 0.2338], ["O", 0.8599, 0.9875, 0.4162], ["O", 0.2656, 0.8994, 0.6525], ["Sc", 0.1764, 0.5217, 0.1681], ["Sc", 0.4385, 0.2822, 0.6905], ["O", 0.677, 0.9424, 0.8599], ["Y", 0.3165, 0.0433, 0.7831], ["Sc", 0.8453, 0.5328, 0.2994], ["Sc", 0.8245, 0.8268, 0.8059], ["O", 0.7481, 0.2034, 0.8809], ["Sc", 0.2958, 0.4842, 0.4534], ["Sc", 0.3409, 0.4189, 0.933], ["O", 0.3918, 0.5923, 0.8445], ["Sc", 0.9854, 0.0479, 0.2606], ["O", 0.87, 0.5028, 0.504], ["O", 0.3465, 0.5448, 0.0952], ["Sc", 0.5837, 0.2639, 0.9574], ["Y", 0.3266, 0.1901, 0.1897], ["O", 0.7401, 0.4766, 0.7832], ["O", 0.4221, 0.3101, 0.0566], ["O", 0.7711, 0.8774, 0.1479], ["O", 0.9302, 0.7123, 0.6478], ["Sc", 0.6526, 0.7305, 0.1728], ["Sc", 0.014, 0.0441, 0.8256], ["O", 0.6759, 0.7092, 0.7669], ["O", 0.8355, 0.2388, 0.6213], ["Sc", 0.5219, 0.5403, 0.7201], ["O", 0.514, 0.8313, 0.0862], ["Sc", 0.0955, 0.3123, 0.3492], ["Sc", 0.7312, 0.3633, 0.5165], ["Y", 0.2135, 0.0165, 0.5003], ["Sc", 0.5175, 0.979, 0.9669], ["Sc", 0.0454, 0.5566, 0.569], ["Sc", 0.417, 0.9004, 0.2352], ["O", 0.7261, 0.7652, 0.5143], ["O", 0.0489, 0.9035, 0.1665], ["O", 0.8998, 0.4363, 0.9666], ["O", 0.8103, 0.6272, 0.1324], ["Sc", 0.7756, 0.0292, 0.0285], ["O", 0.3596, 0.0461, 0.3465], ["O", 0.4634, 0.704, 0.6212], ["Sc", 0.6835, 0.226, 0.2262], ["O", 0.2583, 0.3739, 0.2916], ["O", 0.9104, 0.9329, 0.9418], ["O", 0.002, 0.2222, 0.8639], ["O", 0.0748, 0.6641, 0.1157], ["Sc", 0.6792, 0.9265, 0.4177], ["O", 0.6115, 0.1054, 0.0747], ["O", 0.6364, 0.0851, 0.3436], ["O", 0.1565, 0.4339, 0.9942], ["O", 0.7689, 0.3457, 0.3376], ["Y", 0.6855, 0.1063, 0.7142], ["O", 0.4277, 0.5656, 0.3606], ["O", 0.5912, 0.2445, 0.5817], ["Y", 0.0009, 0.2954, 0.0617], ["O", 0.5811, 0.6081, 0.0442], ["O", 0.8753, 0.9786, 0.6884], ["O", 0.0031, 0.4498, 0.7312], ["O", 0.5556, 0.8157, 0.3312], ["O", 0.433, 0.8682, 0.8357]]}, "run_times": ["r²SCAN and HSE06 on the channel's crystal in our DFT code (8 atoms): 26 s on 16 vCPUs (Intel Xeon).", "melt and quench of the insulator on the channel with PET-MAD, 10 runs (219 atoms): 789 to 1,139 s each on 16 vCPUs (AMD EPYC).", "r²SCAN relaxation of the stack in our DFT code, 10 runs (219 atoms): 99 to 180 s each on 16 vCPUs (AMD EPYC, Intel Xeon).", "melt, quench and vibrations of the glass with PET-MAD, on its energy's gradient, 6 runs (100 atoms): 3,482 to 4,461 s each on 4 vCPUs (AMD EPYC).", "r²SCAN relaxation of the glass in our DFT code, 6 runs (100 atoms): 92 to 617 s each on 16 vCPUs (AMD EPYC, Intel Xeon).", "levels of the glass in our DFT code, once with HSE06 and twice with dielectric-dependent PBE0, 6 runs (100 atoms): 216 to 330 s each on 16 vCPUs (AMD EPYC, Intel Xeon)."]}